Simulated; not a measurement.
{"material": "P4/mmm Ba₂Nb₅O₉(001) on I4/mcm Ta₂Ni(110)", "family": "joints between two conductors", "design": {"substrate": "Ta2Ni", "film": "Ba2Nb5O9", "fit": 1}, "method": "One abrupt interface between two stoichiometric slabs in vacuum, at 0 K, with the film strained to the substrate. Indices are on the axes of each space group's standard setting. Each crystal was relaxed beforehand in r²SCAN+rVV10 in VASP. The learned potential PET-MAD ranked its faces and endings, and with D3 chose the arrangement, and but for magnetic metals and some other magnets set the film's thinning and inner displacements and each slab's far face, which DFT holds as they are. r²SCAN+rVV10 in our DFT code (PAW, 480 eV, dipole correction) relaxed up to 6 Å on each side of the interface, and the same atoms of each slab alone, for up to three pairs of endings. The values are those of the pair with the highest work of separation less the cost of its two cuts, which is the potential's less what the bare slabs gain in DFT.", "check_against_measurements": {"summary": "The works were compared with published values for 30 pairs. The 6 pairs of solid elements, whose values rest on estimated surface energies, were 0.27 J/m² off (root mean square), but the 24 of a metal on a carbide, nitride or boride, mostly measured as liquid drops and then raised by 28% (the median by which the solid metals' calculated surface energies exceed their liquids' measured surface tensions), were 1.3 J/m² too high on average, and their differences hardly beat predicting none (1.15 against 1.26 J/m²). The work functions of 41 faces, nearly all of elements, were 0.31 eV off, and 0.11 eV too low on average. Works between other compounds, and the distance, are unchecked. About a fifth of the library was added after this comparison: most of its magnets, ordered alloys and semimetals, every crystal of over 24 atoms, and those with Pr, Nd or a noble gas.", "properties": {"work of separation": {"bar": "missed, with an error in a change of 1.18 J/m², against a bar of 0.45 and 1.44 for predicting no change", "least_change_taken_as_resolved": "1.45 J/m²"}, "contact potential": {"bar": "missed, with an error in a change of 0.41 eV, against a bar of 0.30 and 0.82 for predicting no change", "least_change_taken_as_resolved": "0.45 eV"}}}, "warnings": ["Nothing tests how far the two crystals would react in time, or whether this interface could be grown. Other faces, endings or oxygen contents can give very different values."], "caution": "Some of these results are doubtful; see the notes after them.", "substrate": {"formula": "Ta2Ni", "space_group": "I4/mcm", "lattice_lengths_A": [6.167, 6.167, 4.831], "face": "(110)", "cells_in_the_ending": 1, "outer_planes_before_relaxing": "Ta₂, Ta at 1.4 Å, Ni₂ at 2.2 Å, Ta at 3.0 Å", "on_the_relaxed_bare_face": "each element's outermost atom lies at a depth of 0.0 Å for Ta and 2.1 Å for Ni", "bare_work_function_eV": 3.97}, "film": {"formula": "Ba2Nb5O9", "space_group": "P4/mmm", "lattice_lengths_A": [4.168, 4.168, 12.203], "face": "(001)", "cells_in_the_ending": 1, "outer_planes_before_relaxing": "NbO₂, Nb₂O at 2.1 Å", "on_the_relaxed_bare_face": "each element's outermost atom lies at a depth of 0.0 Å for O, 0.1 Å for Nb and 6.1 Å for Ba", "note": "The lattice lengths are the unstrained crystal's, and the bare levels the strained film's.", "bare_work_function_eV": 3.15}, "fit": "6 cells of Ba₂Nb₅O₉(001) on 5 of Ta₂Ni(110), with [010] along [1-13], in 105.3 Å² and 186 atoms; the film is strained by +2.6% and −1.5% in the plane and −0.2% along its normal", "values": {"work_of_separation_J_per_m2": 2.99, "shortest_distance_across_A": 2.11, "contact_potential_eV": -0.81}, "standard_errors": {}, "definitions": {"work_of_separation_J_per_m2": "The energy to part the interface into two relaxed slabs, with the film still strained.", "shortest_distance_across_A": "The shortest distance between an atom of the substrate and one of the film.", "contact_potential_eV": "The film's work function less the substrate's, on the bare faces that join."}, "search": ["the learned potential PET-MAD, with D3's dispersion, relaxed 48 placings of 6 pairs of endings, and has a work of separation of 3.24 J/m² for this one", "Ta₂Ni ends, before relaxing and in one cell of its face, in Ta₂, Ta at 1.4 Å, Ni₂ at 2.2 Å, Ta at 3.0 Å", "Ba₂Nb₅O₉ ends, before relaxing and in one cell of its face, in NbO₂, Nb₂O at 2.1 Å"], "other_endings": ["in the same DFT with Ta₂Ni ending in Ta, Ni₂ at 0.8 Å, Ta at 1.6 Å, Ta₂ at 3.0 Å, which ranks 0.46 J/m² behind: contact potential −0.87 eV and work of separation 2.52 J/m², with a bare work function of 4.02 eV for Ta₂Ni and O–Ta nearest across (its joined cell's furthest atom, of Nb, moved 0.44 Å; less sure, for an unsettled relaxation)", "in the same DFT with Ba₂Nb₅O₉ ending in BaO, NbO₂ at 2.1 Å, which ranks 1.21 J/m² behind: contact potential −2.07 eV and work of separation 1.79 J/m², with a bare work function of 1.90 eV for Ba₂Nb₅O₉ and O–Ta nearest across (its joined cell's furthest atom, of Ta, moved 0.40 Å)"], "bonding": "shortest distance across 2.11 Å (O–Ta, the film's atom first); contacts within 1.17 times their covalent radii and 0.7 Å of both atoms' shortest: O–Ta 15.2 per nm² at 2.11–2.54 Å, Nb–Ta 11.4 per nm² at 2.73–3.31 Å", "structure": {"cell_A": [[7.247, 4.36, 0.0], [-9.663, 8.721, 0.0], [0.0, 0.0, 38.4]], "symbols": "Ta Ni Ni Ta Ta Ta Ta Ni Ni Ta Ta Ta Ta Ni Ni Ta Ta Ta Ta Ni Ni Ta Ta Ta Ta Ni Ni Ta Ta Ta Ta Ni Ni Ta Ta Ta Ta Ni Ni Ta Ta Ta Ta Ni Ni Ta Ta Ta Ta Ni Ni Ta Ta Ta Ta Ni Ni Ta Ta Ta Ta Ni Ni Ta Ta Ta Ta Ni Ni Ta Ta Ta Ta Ni Ni Ta Ta Ta Ta Ni Ni Ta Ta Ta Ta Ni Ni Ta Ta Ta Ba O Nb O O O Ba O O Nb Nb Nb O Nb O O Ba O Nb O O O Ba O O Nb Nb Nb O Nb O O Ba O Nb O O O Ba O O Nb Nb Nb O Nb O O Ba O Nb O O O Ba O O Nb Nb Nb O Nb O O Ba O Nb O O O Ba O O Nb Nb Nb O Nb O O Ba O Nb O O O Ba O O Nb Nb Nb O Nb O O", "substrate_atoms": 90, "positions_from_the_learned_potential_A": [[-2.42, 10.9, 7.51], [-6.04, 8.72, 7.97], [-8.46, 8.72, 7.97], [-7.25, 6.54, 8.85], [-2.42, 12.29, 10.18], [-2.42, 9.52, 10.18], [-7.25, 6.54, 11.56], [-8.45, 8.72, 12.33], [-6.04, 8.72, 12.33], [-2.42, 10.9, 13.12], [-7.26, 7.92, 14.49], [0.01, 9.51, 14.51], [-2.37, 10.88, 15.89], [-6.05, 8.73, 16.6], [-8.47, 8.72, 16.67], [-7.23, 6.55, 17.63], [-2.54, 12.14, 18.66], [-2.34, 9.39, 18.84], [-0.0, 6.54, 7.51], [-3.63, 4.36, 7.97], [1.21, 8.72, 7.97], [2.41, 6.54, 8.85], [-0.0, 7.93, 10.18], [-0.0, 5.16, 10.18], [2.42, 6.54, 11.56], [1.21, 8.72, 12.33], [-3.62, 4.36, 12.33], [-0.0, 6.54, 13.12], [2.41, 7.92, 14.49], [2.41, 5.15, 14.5], [0.0, 6.53, 15.9], [-3.63, 4.35, 16.6], [1.21, 8.7, 16.68], [2.45, 6.5, 17.49], [0.16, 7.79, 18.81], [-0.12, 5.15, 18.78], [-4.83, 6.54, 7.51], [-1.21, 8.72, 7.97], [-3.63, 8.72, 7.97], [-2.42, 6.54, 8.85], [-4.84, 7.93, 10.18], [-4.83, 5.16, 10.18], [-2.42, 6.54, 11.56], [-3.62, 8.72, 12.33], [-1.21, 8.72, 12.33], [-4.83, 6.54, 13.12], [-2.4, 7.93, 14.49], [-2.41, 5.17, 14.49], [-4.87, 6.55, 15.87], [-1.18, 8.72, 16.7], [-3.61, 8.75, 16.62], [-2.44, 6.59, 17.44], [-4.8, 8.08, 18.67], [-4.75, 5.31, 18.65], [2.41, 2.18, 7.51], [6.04, 4.36, 7.97], [3.62, 4.36, 7.97], [-4.83, 10.9, 8.85], [2.41, 3.57, 10.18], [-7.25, 9.52, 10.18], [-4.83, 10.9, 11.56], [3.62, 4.36, 12.33], [6.04, 4.36, 12.33], [2.42, 2.18, 13.12], [4.82, 3.56, 14.49], [-4.83, 9.52, 14.48], [2.37, 2.21, 15.89], [6.03, 4.36, 16.63], [3.62, 4.34, 16.67], [-4.84, 10.89, 17.46], [2.39, 3.58, 18.81], [-7.18, 9.6, 18.67], [-2.42, 2.18, 7.51], [1.21, 4.36, 7.97], [-1.21, 4.36, 7.97], [-0.0, 2.18, 8.85], [-2.42, 3.57, 10.18], [4.83, 5.16, 10.18], [0.0, 2.18, 11.56], [-1.21, 4.36, 12.33], [1.21, 4.36, 12.33], [4.83, 6.54, 13.12], [-0.01, 3.57, 14.5], [-0.0, 0.8, 14.5], [-2.4, 2.17, 15.91], [1.19, 4.36, 16.69], [-1.22, 4.36, 16.66], [-0.03, 2.19, 17.57], [-2.54, 3.6, 18.73], [4.82, 5.09, 18.79], [-3.62, 4.18, 30.74], [-2.82, 7.07, 30.89], [-2.82, 7.08, 28.92], [-1.81, 5.26, 28.93], [-4.63, 5.98, 28.93], [-2.82, 7.07, 26.94], [-3.62, 4.17, 26.8], [-1.81, 5.26, 24.84], [-4.61, 5.97, 24.91], [-2.81, 7.08, 24.73], [-1.75, 5.15, 22.72], [-4.64, 5.96, 22.81], [-3.62, 4.15, 22.69], [-2.61, 6.81, 20.3], [-1.69, 4.98, 20.51], [-4.55, 5.86, 20.68], [0.01, 6.36, 30.74], [0.8, 9.25, 30.89], [0.81, 9.26, 28.92], [1.81, 7.44, 28.93], [-1.01, 8.16, 28.93], [0.8, 9.25, 26.94], [0.0, 6.35, 26.8], [1.8, 7.43, 24.92], [-1.01, 8.15, 24.88], [0.81, 9.25, 24.78], [1.76, 7.51, 22.81], [-1.04, 8.18, 22.78], [-0.02, 6.35, 22.71], [0.73, 9.48, 20.88], [1.42, 7.55, 20.73], [-1.17, 8.41, 20.51], [-5.63, 7.81, 30.74], [-4.84, 10.7, 30.89], [-4.83, 10.71, 28.92], [-3.82, 8.89, 28.93], [-6.64, 9.62, 28.93], [-4.83, 10.71, 26.94], [-5.63, 7.81, 26.8], [-3.82, 8.89, 24.84], [-6.63, 9.64, 24.93], [-4.83, 10.72, 24.74], [-3.82, 8.89, 22.71], [-6.57, 9.66, 22.83], [-5.62, 7.8, 22.81], [-4.86, 10.81, 20.31], [-3.85, 8.78, 20.44], [-6.64, 9.64, 20.72], [-2.01, 9.99, 30.74], [-8.46, 8.52, 30.89], [-8.45, 8.53, 28.92], [-0.2, 11.07, 28.93], [-3.02, 11.8, 28.93], [-8.46, 8.53, 26.94], [-2.01, 9.99, 26.8], [-0.2, 11.07, 25.05], [-3.03, 11.8, 24.93], [-8.45, 8.53, 24.81], [-0.19, 11.07, 22.97], [-3.08, 11.78, 22.83], [-2.03, 10.0, 22.78], [-8.4, 8.51, 20.96], [-7.39, 6.84, 20.93], [-2.98, 11.82, 20.71], [2.02, 2.72, 30.74], [2.81, 5.61, 30.89], [2.82, 5.62, 28.92], [3.83, 3.81, 28.93], [1.01, 4.53, 28.93], [2.82, 5.62, 26.94], [2.02, 2.72, 26.8], [3.82, 3.81, 24.84], [1.0, 4.55, 24.87], [2.82, 5.63, 24.74], [3.83, 3.82, 22.72], [0.99, 4.52, 22.78], [2.03, 2.72, 22.77], [2.6, 5.98, 20.36], [3.79, 4.03, 20.48], [1.08, 4.48, 20.51], [5.64, 4.9, 30.74], [-0.81, 3.43, 30.89], [-0.8, 3.44, 28.92], [0.2, 1.63, 28.93], [4.63, 6.71, 28.93], [-0.81, 3.44, 26.94], [5.64, 4.9, 26.8], [0.2, 1.63, 25.04], [4.61, 6.73, 24.87], [-0.81, 3.45, 24.75], [0.21, 1.65, 22.95], [-2.6, 2.36, 22.77], [5.63, 4.9, 22.77], [-0.64, 3.18, 20.77], [0.27, 1.5, 20.92], [4.64, 6.63, 20.5]], "relaxed_positions_A": [[-2.42, 10.9, 7.51], [-6.04, 8.72, 7.97], [-8.46, 8.72, 7.97], [-7.25, 6.54, 8.85], [-2.42, 12.29, 10.18], [-2.42, 9.52, 10.18], [-7.25, 6.54, 11.56], [-8.45, 8.72, 12.33], [-6.04, 8.72, 12.33], [-2.42, 10.9, 13.12], [-7.27, 7.93, 14.5], [0.01, 9.51, 14.52], [-2.37, 10.9, 15.9], [-6.05, 8.73, 16.62], [-8.47, 8.73, 16.7], [-7.23, 6.54, 17.69], [-2.55, 12.15, 18.7], [-2.35, 9.44, 18.9], [-0.0, 6.54, 7.51], [-3.63, 4.36, 7.97], [1.21, 8.72, 7.97], [2.41, 6.54, 8.85], [-0.0, 7.93, 10.18], [-0.0, 5.16, 10.18], [2.42, 6.54, 11.56], [1.21, 8.72, 12.33], [-3.62, 4.36, 12.33], [0.0, 6.54, 13.12], [2.4, 7.92, 14.5], [2.41, 5.14, 14.53], [0.01, 6.53, 15.91], [-3.63, 4.36, 16.63], [1.22, 8.71, 16.7], [2.44, 6.51, 17.58], [0.06, 7.83, 18.77], [-0.11, 5.17, 18.86], [-4.83, 6.54, 7.51], [-1.21, 8.72, 7.97], [-3.63, 8.72, 7.97], [-2.42, 6.54, 8.85], [-4.84, 7.93, 10.18], [-4.83, 5.16, 10.18], [-2.42, 6.54, 11.56], [-3.62, 8.72, 12.33], [-1.21, 8.72, 12.33], [-4.83, 6.54, 13.12], [-2.4, 7.93, 14.5], [-2.41, 5.16, 14.5], [-4.87, 6.55, 15.89], [-1.19, 8.73, 16.72], [-3.59, 8.76, 16.63], [-2.43, 6.58, 17.48], [-4.75, 8.07, 18.67], [-4.74, 5.33, 18.71], [2.41, 2.18, 7.51], [6.04, 4.36, 7.97], [3.62, 4.36, 7.97], [-4.83, 10.9, 8.85], [2.41, 3.57, 10.18], [-7.25, 9.52, 10.18], [-4.83, 10.9, 11.56], [3.62, 4.36, 12.33], [6.04, 4.36, 12.33], [2.42, 2.18, 13.12], [4.82, 3.57, 14.5], [-4.82, 9.52, 14.48], [2.36, 2.21, 15.9], [6.02, 4.38, 16.65], [3.61, 4.35, 16.71], [-4.83, 10.89, 17.46], [2.41, 3.56, 18.86], [-7.16, 9.6, 18.72], [-2.42, 2.18, 7.51], [1.21, 4.36, 7.97], [-1.21, 4.36, 7.97], [-0.0, 2.18, 8.85], [-2.42, 3.57, 10.18], [4.83, 5.16, 10.18], [0.0, 2.18, 11.56], [-1.21, 4.36, 12.33], [1.21, 4.36, 12.33], [4.83, 6.54, 13.12], [-0.01, 3.57, 14.53], [0.0, 0.8, 14.51], [-2.41, 2.17, 15.93], [1.18, 4.36, 16.76], [-1.22, 4.37, 16.7], [-0.05, 2.2, 17.65], [-2.53, 3.58, 18.75], [4.82, 5.12, 18.83], [-3.59, 4.15, 30.76], [-2.8, 7.04, 30.9], [-2.8, 7.05, 28.93], [-1.79, 5.23, 28.94], [-4.61, 5.96, 28.95], [-2.8, 7.05, 26.96], [-3.6, 4.15, 26.81], [-1.79, 5.24, 24.89], [-4.58, 5.95, 24.94], [-2.79, 7.05, 24.77], [-1.77, 5.19, 22.78], [-4.57, 5.96, 22.84], [-3.6, 4.13, 22.76], [-2.62, 6.82, 20.37], [-1.68, 5.01, 20.63], [-4.51, 5.8, 20.75], [0.03, 6.33, 30.76], [0.82, 9.22, 30.9], [0.83, 9.23, 28.93], [1.84, 7.41, 28.94], [-0.99, 8.14, 28.95], [0.82, 9.23, 26.96], [0.03, 6.33, 26.81], [1.82, 7.4, 24.96], [-1.0, 8.13, 24.9], [0.83, 9.22, 24.8], [1.82, 7.43, 22.85], [-1.05, 8.11, 22.8], [0.0, 6.32, 22.77], [0.77, 9.42, 20.87], [1.52, 7.51, 20.82], [-1.14, 8.39, 20.56], [-5.61, 7.78, 30.76], [-4.82, 10.67, 30.9], [-4.81, 10.69, 28.93], [-3.8, 8.87, 28.94], [-6.62, 9.59, 28.95], [-4.81, 10.68, 26.96], [-5.61, 7.78, 26.81], [-3.8, 8.87, 24.89], [-6.6, 9.61, 24.96], [-4.8, 10.68, 24.78], [-3.8, 8.85, 22.76], [-6.58, 9.62, 22.85], [-5.59, 7.77, 22.8], [-4.85, 10.78, 20.28], [-3.83, 8.79, 20.52], [-6.62, 9.6, 20.77], [-1.98, 9.96, 30.76], [-8.44, 8.49, 30.9], [-8.43, 8.51, 28.93], [-0.18, 11.05, 28.94], [-3.0, 11.77, 28.95], [-8.44, 8.5, 26.96], [-1.99, 9.96, 26.81], [-0.17, 11.04, 25.04], [-3.01, 11.77, 24.95], [-8.43, 8.51, 24.82], [-0.17, 11.05, 22.97], [-3.02, 11.76, 22.85], [-2.01, 9.95, 22.78], [-8.39, 8.48, 20.98], [-7.42, 6.76, 20.93], [-2.99, 11.82, 20.75], [2.04, 2.7, 30.76], [2.83, 5.59, 30.9], [2.84, 5.6, 28.93], [3.85, 3.78, 28.94], [1.03, 4.51, 28.95], [2.84, 5.59, 26.96], [2.04, 2.69, 26.81], [3.85, 3.78, 24.89], [1.03, 4.51, 24.92], [2.84, 5.59, 24.78], [3.84, 3.82, 22.77], [1.05, 4.52, 22.82], [2.05, 2.71, 22.79], [2.65, 5.88, 20.58], [3.81, 3.94, 20.57], [1.08, 4.45, 20.59], [5.67, 4.88, 30.76], [-0.79, 3.41, 30.9], [-0.78, 3.42, 28.93], [0.22, 1.6, 28.94], [4.65, 6.69, 28.95], [-0.79, 3.41, 26.96], [5.66, 4.87, 26.81], [0.22, 1.61, 25.03], [4.64, 6.69, 24.91], [-0.79, 3.43, 24.8], [0.23, 1.6, 22.95], [-2.62, 2.31, 22.81], [5.65, 4.88, 22.79], [-0.64, 3.18, 20.76], [0.3, 1.5, 20.91], [4.66, 6.62, 20.57]], "largest_force_eV_per_A": 0.128}, "notes_on_the_results": {"warnings": ["Relaxation hadn't settled in the joined cell (0.13 eV/Å)."]}, "run_times": ["structure search with the learned potential PET-MAD and D3 (186 atoms): 601 s on 16 vCPUs (AMD EPYC).", "r²SCAN+rVV10 relaxation of a slab in our DFT code, 8 runs (96 to 186 atoms): 414 to 5,366 s each on 16 vCPUs (AMD EPYC, Intel Xeon).", "r²SCAN+rVV10 single point of a slab in our DFT code, 2 runs (186 atoms): 1,872 to 2,039 s each on 60 vCPUs (AMD EPYC, Intel Xeon).", "r²SCAN+rVV10 relaxation of a slab in our DFT code, 3 runs (90 to 186 atoms): 160 to 559 s each on 16 vCPUs (AMD EPYC).", "r²SCAN+rVV10 single point of a slab in our DFT code, 2 runs (90 atoms): 195 to 214 s each on 16 vCPUs (AMD EPYC).", "r²SCAN+rVV10 single point of a slab in our DFT code, 2 runs (96 atoms): 355 to 414 s each on 16 vCPUs (AMD EPYC).", "r²SCAN+rVV10 single point of a slab in our DFT code (186 atoms): 380 s on 60 vCPUs (Intel Xeon)."]}